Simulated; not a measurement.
{"formula": "NdFeO3", "space_group": "Pnma", "property": "the gap and the moments in HISS, a hybrid with two range separations", "method": {"name": "a middle-range hybrid, starting from the crystal as relaxed in r²SCAN+U (U = 2.5 eV on Fe)", "program": "dft", "run_in": "HISS", "in_general": "HISS has exact exchange only at middle range (Lucero et al., 2012). Spin–orbit coupling and zero-point motion are left out. Allowing for those, in our tests it usually beat HSE06 in main-group semiconductors above 1.5 eV (tetrahedral ones mostly within 0.3), copper and silver halides, and wide-gap ionic crystals, though there it stays too narrow. Narrower gaps were too wide, and transition-metal oxides' by up to 3 eV. The DFT code gives the levels and the moments, and our own scripts find the band edges among them.", "caveats": ["The 4f electrons of Nd are held in the core, so these bands lack their levels, some of which may really lie inside a gap.", "The authors of HISS fitted its three parameters partly to the band gaps of a small set of solids, and this crystal may have been among them.", "Our PAW files hold the 4f electrons of Nd in the core, as those of a trivalent ion, so its 4f moments and levels are left out unless a method treats that shell by name."]}, "notes": ["The DFT code calculated the crystal as relaxed in r²SCAN+U, with no atom moved and in its magnetic order, in HISS, which has exact exchange only at middle range, on PBE: at most 36%, where two electrons are 0.8 Å apart, and none where they meet or are far apart.", "The 4f electrons of Nd are held in the core, so these bands lack their levels, some of which may really lie inside a gap."], "structure": {"cell": {"a": 5.62, "b": 7.786, "c": 5.458}, "sites": [["Nd", "4c", 0.0526, 0.25, 0.4872], ["Fe", "4a", 0, 0, 0], ["O", "4c", 0.4758, 0.25, 0.5879], ["O", "8d", 0.2065, 0.5468, 0.7064]], "relaxed_in": "r²SCAN+U (U = 2.5 eV on Fe)", "starting_structure": "a measured one from the Crystallography Open Database"}, "values": {"band_gap_by_HISS_in_eV": 4.61, "excess_of_the_least_direct_gap_over_the_band_gap_by_HISS_in_eV": 0}, "notes_on_the_results": {"notes": ["Band gap (HISS): 4.61 eV, direct, at the zone-boundary point k = (0, 0.5, 0.5). r²SCAN+U's own gap is 2.69 eV, and direct. Here k is in the reciprocal axes of the conventional cell.", "Moments in HISS: Fe 4.06 (3.93 before) μB, with a net moment of 0.00 μB per formula unit."]}, "run_times": {"this_calculation": ["HISS single point with band energies (20 atoms, 36 k-points, bands at 7 k-points, spin-polarised): 9.6 min on 16 vCPUs (Intel Xeon)."]}}